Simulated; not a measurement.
{"formula": "La2PtAl3", "space_group": "R-3m", "property": "electric field gradients and quadrupole couplings", "method": {"name": "r²SCAN", "program": "dft", "known_error": "These runs use's own PAW data, which differ from the ground state's."}, "notes": ["The gradients are for atoms at rest. Vzz is the tensor's principal value of largest size. A coupling is the size of eQVzz/h, for the isotope's tabulated quadrupole moment Q (Stone, IAEA, INDC(NDS)-0833, 2021).", "Spin–orbit coupling is left out, which can move the gradients at and beside Pt. In our tests it moved some heavy elements' by next to nothing, and Bi's in Bi₂Se₃ by over half.", "We haven't compared a gradient at Pt with measurement, so the known error doesn't cover it."], "caution": "Some of these results are doubtful; see the notes after them.", "values": {"sites": {"La": {"Vzz_1e21_V_per_m2": 6.63, "asymmetry": 0.0, "isotope": "139La", "quadrupole_coupling_size_MHz": 33.0, "highest_NQR_line_MHz": 7.08}, "Pt": {"Vzz_1e21_V_per_m2": 2.49, "asymmetry": 0.0, "Vzz_axis": "along c"}, "Al": {"Vzz_1e21_V_per_m2": 1.37, "asymmetry": 0.01, "isotope": "27Al", "quadrupole_coupling_size_MHz": 4.85, "highest_NQR_line_MHz": 1.46}}}, "structure": {"cell": {"a": 5.675, "c": 13.664}, "sites": [["La", "6c", 0, 0, 0.3752], ["Pt", "3a", 0, 0, 0], ["Al", "9d", 0.5, 0, 0.5]], "relaxed_in": "r²SCAN", "starting_structure": "a calculated one from the Alexandria database"}, "ground_state": {"method": "r²SCAN", "program": "dft", "energy_above_hull_meV_per_atom": 50, "magnetic_order": "none"}, "notes_on_the_results": {"notes": ["At Pt, a coarser mesh of k-points changes the gradient by 7%.", "By Löwdin's projections in the DFT code, Pt's d orbitals hold 8.98 electrons, and dxy + dx²−y² − (dxz + dyz)/2 − dz² is +0.01, with z along the axis of Vzz. These counts move charge from anions to cations, so they compare only between sites with like neighbours, and to about 0.03 electron. A positive imbalance makes Vzz more positive, but uneven p orbitals, which aren't counted, often outweigh it.", "The gradient at Pt is what is left of large parts that cancel.", "At La and Al, a coarser mesh of k-points may change the gradient by up to a quarter, or by 0.04 × 10²¹ V/m² where it is small.", "The remaining notes are on the crystal's structure and ground state.", "Another structure of this formula, one from Alexandria in space group P6_3/mmc, lies 18 meV per atom below the crystal."]}, "run_times": {"this_property": ["r²SCAN single point with electric field gradients (6 atoms, 15×15×15 k-mesh): 56 s on 4 vCPUs (Intel Xeon).", "r²SCAN single point with electric field gradients on a coarser k-mesh as a check (6 atoms, 12×12×12 k-mesh): 28 s on 4 vCPUs (Intel Xeon).", "r²SCAN single point (6 atoms, 9×9×9 k-mesh): 14 s on 4 vCPUs (Intel Xeon).", "Together these used 6.5 vCPU-minutes."]}}